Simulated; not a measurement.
{"material": "amorphous SiO₂/largely crystalline HfO₂ with an oxide layer of 75% Mo and 25% V", "family": "dipole layers between amorphous silica and largely crystalline hafnia", "design": {"dopant": "V", "codopant": "Mo", "share": 75}, "added_cations_1e14_per_cm2": {"Mo": 5.44, "V": 1.81}, "method": "Learned potentials made this structure. NEP89 quenched the two films, and PET-MAD relaxed them, and then, with every mass set to 25 u, melted the middle of the stack at 5000 K, held it at 3200 K for 4.5 ps, cooled it to 1400 K in 9 ps and then to 100 K, and relaxed it. r²SCAN at 500 eV (PAW, Γ point, dipole correction) then relaxed it for up to 12 steps, towards 0.12 eV/Å. Atoms tagged 0 stayed where the potentials put them, and those tagged 2 moved as one body. The undoped stacks' and crystalline oxides' values were calculated beforehand in the DFT code, with the same PAW files. A threshold shift is the vacuum step of a blank, which is the same stack with a layer of HfO₂, less this stack's.", "check_against_measurements": "This method missed its check: for six elements, differences between mean shifts were 0.32 V off, where 0.25 was allowed and predicting no change gives 0.44. That supports a large change's direction, and not its size. The other quantities are unchecked. No measured shift was compared for Mo. No measured shift was compared for V.", "limits": "There is no silicon channel, gate metal or fixed charge, and the layer was put at the interface by hand. The potentials have no explicit long-range electrostatics. PET-MAD's energies favour large dipoles more than r²SCAN's do, so it probably exaggerates differences between layers. The slab's free faces can set its gap. The melt's height is fixed by an assumed volume for each oxide, which the added thickness mostly repeats.", "note": "This is one small glass. Its step scatters from glass to glass by 0.6 to 1.2 V, depending on the layer, so only the mean of many is a prediction. A state's shares are as the DFT code divides it among the atoms, and another division would give other shares.", "zero_of_the_shifts": "The blank only adds HfO₂ to HfO₂, which should shift nothing, yet its vacuum step lies 0.26 ± 0.05 V from that of the stack with no layer, for an unknown cause. So the zero of these shifts is unsure by about that much, and those from the blank were mostly more negative than the measured ones. This layer's mean shift is negative from the blank and positive from the stack with no layer, so the calculation doesn't show which way it moves a threshold.", "threshold_shift_of_all_cells_V": {"mean": -0.216, "standard_error": 0.086, "cells": 121, "mean_from_the_stack_with_no_layer": 0.033}, "r2SCAN": {"vacuum_step_hafnia_less_silica_eV": -1.554, "slab_gap_eV": 1.927, "highest_filled_state_shares": {"O": 0.95, "Si": 0.02, "Hf": 0.03, "V": 0.0, "Mo": 0.0}, "lowest_empty_state_shares": {"O": 0.24, "Si": 0.0, "Hf": 0.03, "V": 0.73, "Mo": 0.0}, "threshold_shift_V": 0.538, "largest_force_left_eV_per_angstrom": 0.074, "dopants": {"Mo": {"effective_coordination_number": 3.99, "oxygen_bond_angstrom": 1.787, "share_of_its_oxygens_on_Si": 0.17, "share_of_its_oxygens_on_Hf": 0.33}, "V": {"effective_coordination_number": 4.26, "oxygen_bond_angstrom": 1.753, "share_of_its_oxygens_on_Si": 0.11, "share_of_its_oxygens_on_Hf": 0.67}}, "Si_O_Si_bridges": 44, "oxygens_on_one_Si": 8, "O_O_bonds": 0}, "structure_from_the_learned_potentials": {"cell_angstrom": [10.5, 10.5, 31.0], "elements": "O Si O O O Si Si Si Si O O Si O O O O Si O O O O O O Si O Si O O O O O Si O O O O Si O O Si O O Si O Si Si O O O Si Si Si Si O Si Si O Si O O O Si Si O O O O O O O O O O Hf O O O Hf Hf Hf O O O Hf O O O O Hf Hf Hf Hf O Hf Hf O O O O O Hf Hf O O O Hf Hf Hf O O O O O O O Hf O O O O O O O Hf O O Hf Hf Hf O O Hf O O O O Hf O O O O O O Hf O O O O O O O O V O Mo O O O O Mo Mo O O O O V O O Mo O Mo O O Mo O", "tags": "1001110111111100000110001101011101111010101110000101000111010000011100012222111221212111111121221122212122212222111211122112121221112211221122121111111111111111111111111111111", "positions_angstrom": [[4.822, 9.911, 12.094], [4.524, 10.298, 6.0], [1.972, 4.996, 6.546], [3.264, 10.413, 10.043], [1.963, 4.212, 10.883], [4.269, 2.676, 12.135], [3.104, 3.962, 7.116], [9.81, 6.526, 12.203], [5.876, 9.014, 11.259], [0.972, 8.543, 10.366], [8.338, 6.433, 12.874], [0.758, 8.97, 11.922], [3.258, 1.429, 12.221], [7.36, 2.8, 10.454], [4.598, 0.019, 7.638], [3.506, 0.895, 5.337], [0.924, 6.164, 7.011], [7.426, 4.479, 6.393], [9.435, 8.549, 8.71], [1.774, 5.137, 14.32], [7.409, 9.377, 11.574], [1.912, 10.171, 6.942], [0.801, 6.593, 8.58], [9.848, 1.529, 6.344], [0.335, 7.651, 12.799], [7.292, 5.293, 12.399], [3.828, 8.836, 5.776], [8.193, 1.25, 12.359], [4.62, 3.964, 6.449], [5.778, 7.22, 18.256], [4.04, 5.8, 10.829], [10.463, 7.598, 9.52], [3.237, 8.404, 8.294], [5.763, 2.275, 12.574], [5.776, 5.382, 12.967], [2.717, 8.488, 15.227], [3.353, 10.438, 11.675], [7.57, 10.186, 7.593], [7.854, 3.832, 12.835], [2.565, 8.672, 6.82], [10.005, 9.967, 12.077], [9.697, 3.078, 6.751], [7.282, 2.528, 12.063], [5.668, 7.532, 11.775], [4.698, 6.337, 12.204], [2.15, 1.126, 6.22], [9.974, 0.565, 7.657], [9.91, 5.659, 6.627], [6.497, 2.114, 6.98], [3.419, 4.456, 10.173], [7.138, 0.727, 6.41], [8.599, 10.468, 11.482], [8.919, 4.444, 7.099], [8.658, 4.427, 8.717], [4.135, 9.626, 8.923], [7.335, 4.204, 9.64], [5.488, 9.122, 9.681], [6.56, 5.836, 18.37], [6.092, 4.233, 8.595], [0.869, 2.672, 13.08], [2.488, 2.455, 7.116], [8.942, 10.105, 8.475], [6.124, 3.7, 7.052], [1.508, 7.546, 6.337], [8.492, 1.073, 5.565], [7.19, 5.345, 10.766], [8.776, 0.303, 9.915], [9.602, 6.793, 10.619], [3.309, 4.565, 8.581], [6.03, 0.002, 5.464], [0.724, 1.404, 5.487], [4.357, 3.198, 10.592], [3.625, 2.621, 23.845], [5.375, 3.738, 24.127], [0.129, 5.148, 23.645], [5.369, 5.109, 25.596], [3.276, 6.892, 20.081], [7.136, 10.352, 21.544], [7.139, 5.218, 21.442], [7.128, 1.155, 25.236], [7.126, 10.398, 23.654], [7.06, 10.494, 16.45], [1.874, 10.359, 25.608], [5.051, 8.134, 19.86], [7.123, 7.872, 23.837], [0.099, 9.337, 20.006], [1.583, 9.076, 22.052], [8.878, 6.459, 21.704], [5.202, 2.998, 19.886], [1.878, 2.739, 20.22], [0.124, 0.138, 21.552], [10.252, 10.302, 18.244], [3.614, 5.149, 23.645], [9.036, 2.731, 20.308], [8.879, 3.737, 24.129], [8.872, 5.112, 25.596], [3.486, 3.819, 12.979], [5.319, 9.345, 21.982], [8.881, 10.359, 25.606], [5.376, 10.36, 25.609], [5.373, 8.99, 24.136], [3.713, 5.398, 21.521], [3.622, 10.397, 23.652], [9.931, 5.831, 17.87], [0.128, 2.622, 23.847], [3.619, 6.4, 25.23], [1.876, 3.739, 24.133], [8.939, 7.874, 20.253], [0.127, 10.4, 23.648], [0.122, 7.874, 23.84], [5.379, 2.302, 25.656], [1.868, 7.552, 25.66], [8.986, 3.984, 22.01], [5.71, 1.252, 21.16], [4.057, 0.168, 16.417], [3.627, 1.152, 25.236], [0.141, 1.405, 19.79], [5.494, 6.522, 21.244], [1.831, 2.03, 15.461], [1.878, 2.302, 25.663], [5.374, 7.55, 25.658], [8.805, 1.204, 21.637], [3.404, 8.496, 17.938], [7.121, 6.402, 25.225], [3.414, 4.116, 20.027], [7.118, 5.148, 23.641], [3.798, 0.314, 21.454], [8.874, 8.99, 24.132], [0.128, 1.151, 25.236], [9.97, 1.258, 16.818], [8.857, 3.364, 18.252], [0.165, 5.359, 21.593], [7.13, 2.623, 23.842], [8.869, 7.552, 25.657], [3.597, 1.641, 19.893], [1.888, 1.226, 21.703], [1.872, 8.99, 24.133], [3.621, 7.873, 23.846], [5.286, 4.045, 21.93], [8.217, 0.532, 19.027], [1.872, 5.11, 25.607], [8.877, 2.302, 25.663], [8.971, 9.189, 21.975], [0.122, 6.404, 25.23], [0.544, 9.117, 16.625], [7.398, 5.356, 17.0], [0.008, 5.093, 12.374], [7.125, 8.707, 20.306], [4.028, 6.08, 15.874], [7.185, 3.447, 20.377], [5.493, 9.939, 18.858], [9.229, 8.361, 18.16], [1.921, 7.812, 20.803], [1.546, 3.039, 18.04], [2.78, 6.676, 14.958], [0.147, 3.994, 20.133], [0.486, 6.932, 20.178], [3.266, 9.243, 20.352], [5.937, 2.109, 18.122], [6.651, 0.484, 18.012], [2.776, 9.654, 16.847], [2.156, 9.605, 12.378], [1.969, 6.593, 22.079], [7.718, 6.079, 19.559], [1.74, 0.251, 17.928], [8.971, 4.606, 17.181], [5.58, 4.678, 18.828], [10.046, 3.93, 15.923], [1.572, 4.144, 12.758], [1.33, 6.642, 16.314], [10.253, 7.439, 16.759], [9.236, 7.21, 15.451], [1.864, 4.007, 21.996], [0.689, 2.551, 16.582], [3.527, 6.802, 13.225]]}, "structure_after_r2SCAN": {"cell_angstrom": [10.5, 10.5, 31.0], "elements": "O Si O O O Si Si Si Si O O Si O O O O Si O O O O O O Si O Si O O O O O Si O O O O Si O O Si O O Si O Si Si O O O Si Si Si Si O Si Si O Si O O O Si Si O O O O O O O O O O Hf O O O Hf Hf Hf O O O Hf O O O O Hf Hf Hf Hf O Hf Hf O O O O O Hf Hf O O O Hf Hf Hf O O O O O O O Hf O O O O O O O Hf O O Hf Hf Hf O O Hf O O O O Hf O O O O O O Hf O O O O O O O O V O Mo O O O O Mo Mo O O O O V O O Mo O Mo O O Mo O", "tags": "1001110111111100000110001101011101111010101110000101000111010000011100012222111221212111111121221122212122212222111211122112121221112211221122121111111111111111111111111111111", "positions_angstrom": [[4.818, 9.883, 12.093], [4.524, 10.298, 6.0], [1.972, 4.996, 6.546], [3.257, 10.402, 10.045], [1.932, 4.104, 10.875], [4.254, 2.644, 12.134], [3.104, 3.962, 7.116], [9.81, 6.483, 12.199], [5.862, 8.977, 11.255], [0.965, 8.522, 10.376], [8.343, 6.401, 12.884], [0.749, 8.933, 11.933], [3.25, 1.394, 12.221], [7.347, 2.783, 10.443], [4.598, 0.019, 7.638], [3.506, 0.895, 5.337], [0.924, 6.164, 7.011], [7.426, 4.479, 6.393], [9.435, 8.549, 8.71], [1.728, 5.062, 14.316], [7.4, 9.326, 11.561], [1.912, 10.171, 6.942], [0.801, 6.593, 8.58], [9.848, 1.529, 6.344], [0.338, 7.602, 12.799], [7.295, 5.264, 12.398], [3.828, 8.836, 5.776], [8.165, 1.209, 12.352], [4.62, 3.964, 6.449], [5.892, 6.744, 18.645], [3.96, 5.759, 10.887], [10.454, 7.59, 9.52], [3.237, 8.404, 8.294], [5.752, 2.256, 12.566], [5.779, 5.344, 12.963], [2.771, 8.228, 15.51], [3.347, 10.404, 11.677], [7.57, 10.186, 7.593], [7.853, 3.799, 12.818], [2.565, 8.672, 6.82], [9.986, 9.92, 12.093], [9.697, 3.078, 6.751], [7.272, 2.498, 12.049], [5.616, 7.496, 11.765], [4.678, 6.295, 12.234], [2.15, 1.126, 6.22], [9.974, 0.565, 7.657], [9.91, 5.659, 6.627], [6.497, 2.114, 6.98], [3.382, 4.418, 10.176], [7.138, 0.727, 6.41], [8.586, 10.425, 11.485], [8.919, 4.444, 7.099], [8.658, 4.427, 8.717], [4.135, 9.626, 8.923], [7.335, 4.192, 9.635], [5.481, 9.106, 9.678], [6.678, 5.364, 18.749], [6.092, 4.233, 8.595], [0.865, 2.579, 13.113], [2.488, 2.455, 7.116], [8.942, 10.105, 8.475], [6.124, 3.7, 7.052], [1.508, 7.546, 6.337], [8.492, 1.073, 5.565], [7.193, 5.331, 10.766], [8.776, 0.282, 9.924], [9.604, 6.771, 10.619], [3.309, 4.565, 8.581], [6.03, 0.002, 5.464], [0.724, 1.404, 5.487], [4.346, 3.177, 10.594], [3.765, 2.117, 24.221], [5.515, 3.234, 24.502], [0.269, 4.644, 24.02], [5.509, 4.604, 25.971], [3.442, 6.39, 20.47], [7.264, 9.867, 21.939], [7.285, 4.723, 21.806], [7.268, 0.65, 25.612], [7.266, 9.894, 24.03], [7.104, 10.045, 16.76], [2.014, 9.854, 25.984], [5.214, 7.652, 20.262], [7.263, 7.368, 24.213], [0.141, 8.898, 20.371], [1.733, 8.59, 22.412], [9.024, 5.971, 22.048], [5.333, 2.498, 20.257], [2.013, 2.248, 20.584], [0.234, -0.345, 21.926], [10.364, 9.882, 18.606], [3.754, 4.644, 24.021], [9.172, 2.264, 20.649], [9.019, 3.232, 24.505], [9.012, 4.607, 25.972], [3.459, 3.778, 12.98], [5.451, 8.841, 22.358], [9.021, 9.855, 25.982], [5.516, 9.855, 25.985], [5.513, 8.485, 24.512], [3.865, 4.888, 21.898], [3.762, 9.893, 24.028], [10.058, 5.476, 18.148], [0.268, 2.117, 24.223], [3.759, 5.896, 25.606], [2.016, 3.235, 24.509], [9.077, 7.404, 20.597], [0.267, 9.895, 24.024], [0.262, 7.369, 24.216], [5.519, 1.797, 26.032], [2.008, 7.048, 26.036], [9.132, 3.491, 22.377], [5.834, 0.754, 21.552], [4.171, -0.253, 16.888], [3.767, 0.648, 25.612], [0.269, 0.946, 20.158], [5.655, 6.027, 21.639], [1.902, 1.804, 15.709], [2.018, 1.797, 26.039], [5.514, 7.045, 26.034], [8.916, 0.709, 21.962], [3.509, 7.979, 18.24], [7.261, 5.898, 25.601], [3.549, 3.621, 20.403], [7.258, 4.643, 24.016], [3.913, -0.189, 21.826], [9.014, 8.485, 24.508], [0.268, 0.646, 25.612], [10.176, 0.858, 17.159], [9.031, 2.971, 18.618], [0.298, 4.873, 21.975], [7.27, 2.118, 24.218], [9.009, 7.047, 26.033], [3.728, 1.145, 20.277], [2.01, 0.728, 22.065], [2.011, 8.485, 24.509], [3.761, 7.368, 24.222], [5.429, 3.546, 22.306], [8.343, 0.127, 19.285], [2.012, 4.605, 25.982], [9.017, 1.798, 26.039], [9.104, 8.693, 22.368], [0.262, 5.899, 25.606], [0.634, 8.768, 16.938], [7.491, 4.911, 17.358], [-0.009, 5.036, 12.364], [7.277, 8.237, 20.684], [4.057, 5.754, 15.884], [7.319, 2.943, 20.752], [5.643, 9.45, 19.234], [9.345, 7.945, 18.494], [2.093, 7.298, 21.204], [1.66, 2.602, 18.368], [2.82, 6.466, 15.039], [0.294, 3.534, 20.504], [0.65, 6.48, 20.575], [3.418, 8.739, 20.716], [6.016, 1.64, 18.47], [6.741, 0.023, 18.334], [2.88, 9.214, 17.249], [2.154, 9.564, 12.384], [2.126, 6.093, 22.48], [7.86, 5.596, 19.913], [1.883, -0.283, 18.431], [9.083, 4.223, 17.545], [5.723, 4.201, 19.24], [10.09, 3.578, 16.238], [1.536, 4.057, 12.752], [1.363, 6.322, 16.441], [10.328, 7.095, 17.009], [9.25, 6.97, 15.734], [2.007, 3.505, 22.371], [0.782, 2.226, 16.89], [3.55, 6.742, 13.321]]}, "run_times": ["melt and quench of 2 cells with the learned potential PET-MAD, 64 runs (175 atoms): 3,344 to 6,126 s each on 4 vCPUs (AMD EPYC, Intel Xeon).", "r²SCAN relaxation, 128 runs (175 atoms): 108 to 1,922 s each on 16 vCPUs (AMD EPYC, Intel Xeon).", "HSE06 single point, 3 runs (175 atoms): 608 to 1,364 s each on 16 vCPUs (AMD EPYC, Intel Xeon)."]}